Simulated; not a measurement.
{"formula": "Sc2CoSi", "space_group": "Amm2", "property": "magnetocrystalline anisotropy and orbital moments", "method": {"name": "r²SCAN with spin–orbit coupling, in the projected form, by second variation, summed by tetrahedra", "program": "dft", "known_error": "On 20 ferromagnetic metals in our tests, given their measured structures and orders, it had the measured easy direction for 16 and the anisotropy constant within a factor of two for 10, but another order can reverse its sign. r²SCAN has no unique form for spins that can tilt. On 60 random magnets with small cells, in the DFT code but with smearing, older PAW data and coarser k-meshes, the spin–orbit part in its multicollinear form, which we trust less, differed from the projected form's by a median of 21%, and had the other sign for 6. In the projected form, second variation came within 10% of self-consistent runs for 56 of the 58 of those that had both."}, "notes": ["The anisotropy is for 0 K, and includes the dipolar energy. We haven't tested the orbital moments against measurements.", "An element's sites are numbered as they come in the structure.", "The remaining notes are on the crystal's structure and ground state.", "r²SCAN puts the magnetic metals Cr, Fe and Co too low in energy beside many of their compounds, so one that has been made can seem unstable, most of all where that element is among its competing phases.", "r²SCAN can give a metal moments that are too large, or that the real one lacks, and can choose the wrong order."], "values": {"anisotropy_constant_MJ_per_m3": 0.14, "anisotropy_energy_meV_per_magnetic_atom": 0.061, "easy_axis": "c", "hard_axis": "b", "direction_is_clear_of_the_k_point_error": true, "orbital_moments_μB": {"spins along c": {"Sc1": -0.005, "Sc2": -0.011, "Co": 0.064}, "spins along a": {"Sc1": -0.003, "Sc2": -0.005, "Co": 0.06}}}, "structure": {"cell": {"a": 4.012, "b": 3.426, "c": 10.127}, "sites": [["Sc", "2a", 0, 0, 0], ["Sc", "2b", 0.5, 0, 0.2912], ["Co", "2a", 0, 0, 0.7111], ["Si", "2b", 0.5, 0, 0.578]], "relaxed_in": "r²SCAN", "starting_structure": "a calculated one from the Alexandria database"}, "ground_state": {"method": "r²SCAN", "program": "dft", "energy_above_hull_meV_per_atom": 110, "magnetic_order": "antiferromagnetic"}, "notes_on_the_results": {"notes": ["In the calculated order, spins are parallel out to 5.28 Å, and opposed in all of the Co–Co pairs at 5.35 Å and in all at 6.68 Å. The real crystal's pattern can be another.", "Spin–orbit coupling is added to the collinear state by second variation. In r²SCAN the spin moments within atomic spheres are Sc2 ±0.21, Co ±1.28 μB.", "The easiest direction is c. Spins along a cost 0.061 meV per magnetic atom more, and along b, the hardest, 0.117. The barrier between the first two is K = 0.141 MJ/m³, to within about 0.025 from the k-points and how they are summed.", "In meV per magnetic atom, the energy along a less that along c is made of +0.067 from spin–orbit coupling in second variation with smearing, −0.003 from removing the smearing and −0.003 from the dipolar fields between the atoms (without a sample's shape). Half the change in each element's spin–orbit energy is Sc +0.006, Co +0.054, Si +0.006. That splits what two elements cause together equally between them, and would add up to the first part if second order were exact.", "Orbital moments are means over a site's atoms, projected on orthogonalised (Löwdin) atomic orbitals, in second variation, and positive where parallel to the atom's spin.", "The dipolar part is summed over the spin density of the run without spin–orbit coupling. It leaves out each atom's field on itself, taking an atom to be all the points that lie nearest to it.", "In its projected form, r²SCAN sees the spin density only along the direction that is being tested, so a tilt of the spins away from that direction has no exchange field.", "The finest k-mesh has 2,592 points. The directions' energies are summed on it by tetrahedra, which have no smearing but converge more slowly with the k-mesh. The density, the spin and orbital moments and the elements' shares have a Gaussian smearing of 0.1 eV. The PAW data and the cutoff, of 561 eV, are the defaults of the DFT code."]}, "run_times": {"this_property": ["r²SCAN single point (8 atoms, 324 k-points, spin-polarised): 29 s on 4 vCPUs (Intel Xeon).", "NumPy and SciPy, dipolar sum over the spin density: 3 s on 4 vCPUs (Intel Xeon).", "r²SCAN single point with force-theorem magnetic anisotropy, continued from the converged state (8 atoms, 324 k-points, 2,592-point k-mesh for the non-self-consistent bands, spin-polarised): 5.1 min on 4 vCPUs (Intel Xeon).", "Together these used 22 vCPU-minutes."]}}